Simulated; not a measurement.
{"formula": "Ba6Te3Se2S", "space_group": "C2/m", "property": "infrared spectrum", "method": {"name": "r²SCAN+rVV10, from the harmonic vibrations at Γ and the Born charges, with the response to a field in r²SCAN", "program": "dft", "known_error": "In our tests of r²SCAN on 200 measured infrared and Raman lines of 41 crystals, half of the frequencies were within 1.6% and nine in ten within 7%, soft ones worst, but no intensity was compared with a measurement."}, "notes": ["By symmetry, the optical modes are 10Ag + 5Bg, seen in Raman spectra alone; and 6Au + 12Bu, seen in infrared spectra alone.", "Only a few kinds of bond are examined in naming a mode's motion, so it may also stretch others.", "The lines are at their harmonic, transverse frequencies. Stability away from Γ wasn't calculated. Intensities are areas, averaged over directions and for a mole of the formula as it's written. A relative one has the largest as 100, and is null where symmetry forbids the line. Brackets give the direction of the field that is absorbed. Only the main shares of the kinetic energy are given.", "The values leave out spin–orbit coupling.", "The remaining notes are on the crystal's structure and ground state.", "The gap in r²SCAN+rVV10 is typically 20 to 30% too narrow, by our tests.", "With spin–orbit coupling a gap in r²SCAN+rVV10 is usually too narrow, so it needn't be nearer the real one than the gap without."], "caution": "Some of these results are doubtful; see the notes after them.", "structure": {"cell": {"a": 20.895, "b": 4.782, "c": 9.597, "beta": 103.52}, "sites": [["Ba", "4i", 0.1607, 0, 0.5899], ["Ba", "4i", 0.1699, 0, 0.0751], ["Ba", "4i", 0.4974, 0, 0.2642], ["Te", "2a", 0, 0, 0], ["Te", "4i", 0.3324, 0, 0.6659], ["Se", "4i", 0.334, 0, 0.1678], ["S", "2c", 0, 0, 0.5]], "relaxed_in": "r²SCAN+rVV10", "starting_structure": "a calculated one from the Alexandria database"}, "values": {"infrared_active_lines": 18, "strongest_line_cm-1": 111, "its_intensity_km_per_mol": 388, "total_intensity_km_per_mol": 2423, "highest_polar_longitudinal_frequency_cm-1": 192, "lines": [{"frequency_cm-1": 41, "symmetry": "Ag", "relative_intensity": null, "raman_active": true, "kinetic_energy": "Ba 56%, Te 30%"}, {"frequency_cm-1": 42, "symmetry": "Bg", "relative_intensity": null, "raman_active": true, "kinetic_energy": "Ba 55%, Te 31%"}, {"frequency_cm-1": 43, "symmetry": "Bu (⊥ b)", "relative_intensity": 0, "raman_active": false, "kinetic_energy": "Ba 60%, Te 32%"}, {"frequency_cm-1": 43, "symmetry": "Au (∥ b)", "relative_intensity": 0, "raman_active": false, "kinetic_energy": "Ba 58%, Te 35%"}, {"frequency_cm-1": 58, "symmetry": "Ag", "relative_intensity": null, "raman_active": true, "kinetic_energy": "Ba 62%, Te 28%"}, {"frequency_cm-1": 59, "symmetry": "Bu (⊥ b)", "relative_intensity": 0, "raman_active": false, "kinetic_energy": "Ba 66%, Te 29%"}, {"frequency_cm-1": 67, "symmetry": "Bg", "relative_intensity": null, "raman_active": true, "kinetic_energy": "Ba 99%"}, {"frequency_cm-1": 73, "symmetry": "Ag", "relative_intensity": null, "raman_active": true, "kinetic_energy": "Ba 98%"}, {"frequency_cm-1": 76, "symmetry": "Au (∥ b)", "relative_intensity": 0, "raman_active": false, "kinetic_energy": "Ba 98%"}, {"frequency_cm-1": 76, "symmetry": "Bg", "relative_intensity": null, "raman_active": true, "kinetic_energy": "Ba 100%"}, {"frequency_cm-1": 90, "symmetry": "Au (∥ b)", "relative_intensity": 39, "raman_active": false, "kinetic_energy": "Te 67%, Ba 32%"}, {"frequency_cm-1": 91, "symmetry": "Bu (⊥ b)", "relative_intensity": 38, "raman_active": false, "kinetic_energy": "Te 68%, Ba 24%"}, {"frequency_cm-1": 95, "symmetry": "Au (∥ b)", "relative_intensity": 0, "raman_active": false, "kinetic_energy": "Te 62%, Se 25%"}, {"frequency_cm-1": 95, "symmetry": "Bg", "relative_intensity": null, "raman_active": true, "kinetic_energy": "Te 59%, Se 31%"}, {"frequency_cm-1": 98, "symmetry": "Ag", "relative_intensity": null, "raman_active": true, "kinetic_energy": "Ba 86%"}, {"frequency_cm-1": 98, "symmetry": "Bu (⊥ b)", "relative_intensity": 23, "raman_active": false, "kinetic_energy": "Ba 65%, Te 32%"}, {"frequency_cm-1": 99, "symmetry": "Ag", "relative_intensity": null, "raman_active": true, "kinetic_energy": "Ba 62%, Te 35%"}, {"frequency_cm-1": 101, "symmetry": "Bu (⊥ b)", "relative_intensity": 11, "raman_active": false, "kinetic_energy": "Ba 64%, Te 31%"}, {"frequency_cm-1": 104, "symmetry": "Bu (⊥ b)", "relative_intensity": 33, "raman_active": false, "kinetic_energy": "Te 56%, Ba 40%"}, {"frequency_cm-1": 107, "symmetry": "Bu (⊥ b)", "relative_intensity": 74, "raman_active": false, "kinetic_energy": "Te 45%, Ba 42%"}, {"frequency_cm-1": 107, "symmetry": "Ag", "relative_intensity": null, "raman_active": true, "kinetic_energy": "Ba 42%, Te 40%, Se 19%"}, {"frequency_cm-1": 110, "symmetry": "Ag", "relative_intensity": null, "raman_active": true, "kinetic_energy": "Ba 46%, Te 33%, Se 21%", "motion": "stretches Ba–Se"}, {"frequency_cm-1": 110, "symmetry": "Bu (⊥ b)", "relative_intensity": 87, "raman_active": false, "kinetic_energy": "Se 47%, Ba 40%", "motion": "stretches Ba–Se"}, {"frequency_cm-1": 111, "symmetry": "Au (∥ b)", "relative_intensity": 100, "raman_active": false, "kinetic_energy": "Se 59%, Ba 35%", "motion": "stretches Ba–Se"}, {"frequency_cm-1": 112, "symmetry": "Bg", "relative_intensity": null, "raman_active": true, "kinetic_energy": "Se 55%, Ba 36%", "motion": "stretches Ba–Se"}, {"frequency_cm-1": 112, "symmetry": "Ag", "relative_intensity": null, "raman_active": true, "kinetic_energy": "Se 73%, Ba 18%", "motion": "stretches Ba–Se"}, {"frequency_cm-1": 113, "symmetry": "Bu (⊥ b)", "relative_intensity": 32, "raman_active": false, "kinetic_energy": "Ba 46%, Se 41%", "motion": "stretches Ba–Se"}, {"frequency_cm-1": 120, "symmetry": "Bu (⊥ b)", "relative_intensity": 21, "raman_active": false, "kinetic_energy": "Se 48%, Ba 25%, Te 24%", "motion": "stretches Ba–Se"}, {"frequency_cm-1": 123, "symmetry": "Ag", "relative_intensity": null, "raman_active": true, "kinetic_energy": "Ba 96%"}, {"frequency_cm-1": 131, "symmetry": "Ag", "relative_intensity": null, "raman_active": true, "kinetic_energy": "Se 56%, Ba 35%", "motion": "stretches Ba–Se"}, {"frequency_cm-1": 140, "symmetry": "Au (∥ b)", "relative_intensity": 67, "raman_active": false, "kinetic_energy": "S 94%", "motion": "stretches Ba–S"}, {"frequency_cm-1": 164, "symmetry": "Bu (⊥ b)", "relative_intensity": 57, "raman_active": false, "kinetic_energy": "S 91%", "motion": "stretches Ba–S"}, {"frequency_cm-1": 170, "symmetry": "Bu (⊥ b)", "relative_intensity": 41, "raman_active": false, "kinetic_energy": "S 87%", "motion": "stretches Ba–S"}]}, "ground_state": {"method": "r²SCAN+rVV10", "program": "dft", "energy_above_hull_meV_per_atom": 21, "magnetic_order": "none"}, "notes_on_the_results": {"notes": ["The second strongest line, at 110 cm⁻¹, is 87% as strong as the strongest, so a small error could make them change places.", "The Born charges, as means over directions and each element's atoms, are 2.55 for Ba, −2.43 for Te, −2.63 for Se and −2.73 for S."]}, "run_times": {"this_property": ["r²SCAN+rVV10 finite-difference Γ-point phonons with their ground state (12 atoms, 36 k-points): 3.4 min on 16 vCPUs (Intel Xeon).", "r²SCAN DFPT permittivity and Born charges with their ground state (12 atoms, 36 k-points, further k-points of its own for the field's response): 89 s on 16 vCPUs (AMD EPYC).", "Together these used 78 vCPU-minutes."]}}